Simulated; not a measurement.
{"series": "Pt on Zn's site in ZnO, at each charge, as a scatterer of heat", "what_changes": "the charge", "about": "These values are gathered from the members' own records, and the series may have further members that aren't given here. A pair of members is compared in the methods that have both. The methods disagree on it if two put it in opposite orders, each by more than any stated margin, and it's otherwise too close to tell if one is within that margin. Signs are counted likewise. A percentage is null where the mean size is within the margin. Agreement between methods doesn't show that they're right.", "quantities": [{"quantity": "the thermal resistivity that 1e20 defects per cm³ add at 300 K, in m K/kW", "methods_and_checks": ["Each value is from VASP's force constants in that method, our T-matrix for one defect, and phono3py's Boltzmann equation, with our own sum over the three lowest branches. HSE06 and PBEsol take part of their force constants from r²SCAN, so the three aren't independent. Scattering by free carriers is left out, and for dopants that give them the measured added resistivity is typically four times r²SCAN's. For other impurities r²SCAN's is typically off by a factor of 1.6, either way. Both missed our pass mark of 1.5. Defects nearly always lower the conductivity, so the tally of signs says little here."], "members": [{"member": "a charge of 0", "note": "It's rough in r²SCAN, for a reason that its own record gives. In r²SCAN the guest has moved 0.5 Å off the site of the Zn that it replaces, so it isn't a plain substitution.", "r²SCAN": 22.9, "HSE06": 22.6, "PBEsol": 24.4}, {"member": "a charge of −1", "note": "In r²SCAN the guest has moved 0.8 Å off the site of the Zn that it replaces, so it isn't a plain substitution.", "r²SCAN": 29.6, "HSE06": 26.2, "PBEsol": 31.4}], "agreement": {"all methods": {"on_each_member's_sign": {"agree": 2, "disagree": 0}, "on_each_pair's_order": {"agree": 1, "disagree": 0}}, "HSE06 against r²SCAN": {"on_each_member's_sign": {"agree": 2, "disagree": 0}, "on_each_pair's_order": {"agree": 1, "disagree": 0}, "mean_difference": -1.85, "mean_absolute_difference_as_percent_of_the_mean_size": 7.0, "mean_absolute_difference_in_changes_between_members_as_percent_of_their_mean_size": 46.3}, "PBEsol against r²SCAN": {"on_each_member's_sign": {"agree": 2, "disagree": 0}, "on_each_pair's_order": {"agree": 1, "disagree": 0}, "mean_difference": 1.65, "mean_absolute_difference_as_percent_of_the_mean_size": 6.3, "mean_absolute_difference_in_changes_between_members_as_percent_of_their_mean_size": 4.5}}}, {"quantity": "the fall in the conductivity, as a mean over directions, at 300 K with 1e20 defects per cm³, in per cent", "methods_and_checks": ["Each value is from VASP's force constants in that method, our T-matrix for one defect, and phono3py's Boltzmann equation, with our own sum over the three lowest branches. HSE06 and PBEsol take part of their force constants from r²SCAN, so the three aren't independent. Scattering by free carriers is left out, and for dopants that give them the measured added resistivity is typically four times r²SCAN's. For other impurities r²SCAN's is typically off by a factor of 1.6, either way. Both missed our pass mark of 1.5. Defects nearly always lower the conductivity, so the tally of signs says little here."], "members": [{"member": "a charge of 0", "note": "It's rough in r²SCAN, for a reason that its own record gives. In r²SCAN the guest has moved 0.5 Å off the site of the Zn that it replaces, so it isn't a plain substitution.", "r²SCAN": 51.1, "HSE06": 53.8, "PBEsol": 51.8}, {"member": "a charge of −1", "note": "In r²SCAN the guest has moved 0.8 Å off the site of the Zn that it replaces, so it isn't a plain substitution.", "r²SCAN": 57.5, "HSE06": 57.5, "PBEsol": 58.0}], "agreement": {"margin": 1.0, "all methods": {"on_each_member's_sign": {"agree": 2, "disagree": 0}, "on_each_pair's_order": {"agree": 1, "disagree": 0}}, "HSE06 against r²SCAN": {"on_each_member's_sign": {"agree": 2, "disagree": 0}, "on_each_pair's_order": {"agree": 1, "disagree": 0}, "mean_difference": 1.35, "mean_absolute_difference_as_percent_of_the_mean_size": 2.5, "mean_absolute_difference_in_changes_between_members_as_percent_of_their_mean_size": 42.2}, "PBEsol against r²SCAN": {"on_each_member's_sign": {"agree": 2, "disagree": 0}, "on_each_pair's_order": {"agree": 1, "disagree": 0}, "mean_difference": 0.6, "mean_absolute_difference_as_percent_of_the_mean_size": 1.1, "mean_absolute_difference_in_changes_between_members_as_percent_of_their_mean_size": 3.1}}}, {"quantity": "the guest's mean stiffness against being moved alone, as a change in per cent from that of the atom that it replaces", "methods_and_checks": ["Each value is from VASP's force constants in that method, our T-matrix for one defect, and phono3py's Boltzmann equation, with our own sum over the three lowest branches. HSE06 and PBEsol take part of their force constants from r²SCAN, so the three aren't independent. Scattering by free carriers is left out, and for dopants that give them the measured added resistivity is typically four times r²SCAN's. For other impurities r²SCAN's is typically off by a factor of 1.6, either way. Both missed our pass mark of 1.5."], "members": [{"member": "a charge of 0", "note": "It's rough in r²SCAN, for a reason that its own record gives. In r²SCAN the guest has moved 0.5 Å off the site of the Zn that it replaces, so it isn't a plain substitution.", "r²SCAN": 0.0, "HSE06": -4.0, "PBEsol": 12.0}, {"member": "a charge of −1", "note": "In r²SCAN the guest has moved 0.8 Å off the site of the Zn that it replaces, so it isn't a plain substitution.", "r²SCAN": 7.0, "HSE06": 11.0, "PBEsol": 14.0}], "agreement": {"margin": 2.0, "all methods": {"on_each_member's_sign": {"agree": 1, "disagree": 1}, "on_each_pair's_order": {"agree": 0, "disagree": 0, "too_close_to_tell": 1}}, "HSE06 against r²SCAN": {"on_each_member's_sign": {"agree": 1, "disagree": 0, "too_close_to_tell": 1}, "on_each_pair's_order": {"agree": 1, "disagree": 0}, "mean_difference": 0.0, "mean_absolute_difference_as_percent_of_the_mean_size": 114.3, "mean_absolute_difference_in_changes_between_members_as_percent_of_their_mean_size": 114.3}, "PBEsol against r²SCAN": {"on_each_member's_sign": {"agree": 1, "disagree": 0, "too_close_to_tell": 1}, "on_each_pair's_order": {"agree": 0, "disagree": 0, "too_close_to_tell": 1}, "mean_difference": 9.5, "mean_absolute_difference_as_percent_of_the_mean_size": 271.4, "mean_absolute_difference_in_changes_between_members_as_percent_of_their_mean_size": 71.4}}}]}